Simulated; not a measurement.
{"formula": "La2CuAlS5", "space_group": "Cmc2_1", "property": "relaxed structure and formation energy", "method": {"name": "r²SCAN", "program": "dft", "known_error": "On compounds other than oxides and halides in our tests, it missed measured formation enthalpies by 0.06 eV per atom and volumes by 1.6% on average. Its competing phases and elements may have used any of our builds. Put on one zero, their energies agreed within 0.13 meV per atom in nine of ten, but about one magnetic run in fifty ended in another state."}, "notes": ["A learned potential took the relaxation's first steps, and DFT finished it. No distortion of lower symmetry was looked for, except any that an order of spins or orbitals brings, so the crystal may be unstable against one.", "The hull is built from a list of measured and predicted phases of these elements, in the same method. Most of those were relaxed by a learned potential and then loosely by DFT, which in a few left the potential's cell as it was.", "In our tests the cohesive energies of 22 transition metals missed by 0.4 eV per atom on average, and a compound carries its elements' errors in proportion.", "A label such as La1 counts that element's sites, in the structure's order.", "Our list of phases has no other structure of this formula, so none was compared.", "r²SCAN puts Cu's and Ag's filled d levels too high, so such a compound's gap is typically 0.6 to 1.1 eV too narrow, and can close."], "structure": {"cell": {"a": 3.991, "b": 17.136, "c": 11.165}, "sites": [["La", "4a", 0, 0.1146, 0], ["La", "4a", 0, 0.12, 0.3807], ["Cu", "4a", 0, 0.2436, 0.5925], ["Al", "4a", 0, 0.4058, 0.2127], ["S", "4a", 0, 0.0414, 0.6376], ["S", "4a", 0, 0.3057, 0.3497], ["S", "4a", 0, 0.3107, 0.0467], ["S", "4a", 0, 0.3573, 0.6876], ["S", "4a", 0, 0.4915, 0.3892]], "relaxed_in": "r²SCAN", "before_relaxation": {"source": "a calculated one from the Alexandria database", "space_group": "Cmc2_1", "cell": {"a": 3.998, "b": 17.228, "c": 11.155}, "sites": [["La", "4a", 0, 0.1129, 0], ["La", "4a", 0, 0.1197, 0.3802], ["Cu", "4a", 0, 0.2461, 0.586], ["Al", "4a", 0, 0.4056, 0.2123], ["S", "4a", 0, 0.0416, 0.6356], ["S", "4a", 0, 0.3064, 0.3519], ["S", "4a", 0, 0.3114, 0.0463], ["S", "4a", 0, 0.3581, 0.6873], ["S", "4a", 0, 0.4922, 0.3888]]}}, "values": {"formation_energy_eV_per_atom": -1.797, "energy_above_hull_meV_per_atom": 41, "cohesive_energy_eV_per_atom": 5.14, "band_gap_eV": 1.36, "gap_is_direct": false, "least_direct_gap_eV": 1.55, "density_g_per_cm3": 4.6, "volume_Å3_per_atom": 21.21, "magnetic_order": "none", "dimensions_of_bonding": 3, "is_polar": true, "nearest_neighbours_Å": {"Cu–S": 2.22, "Al–S": 2.3, "La–S": 2.93}, "neighbours": {"La1": "8 S at 2.93 to 3.40 Å and 2 Cu at 3.31 Å", "La2": "8 S at 2.96 to 3.20 Å and 1 Cu at 3.18 Å [1 more S at 3.87 Å]", "Cu": "4 S (1 at 2.22, 2 at 2.26 and 1 at 2.91 Å) and 3 La (1 at 3.18 and 2 at 3.31 Å) [CuS₄, with angles of 87, 97, 118 and 124°]", "Al": "5 S at 2.30 to 2.47 Å [AlS₅ trigonal bipyramid]", "S1": "2 Al at 2.35 Å (117° apart) and 2 La at 3.08 and 3.17 Å", "S2": "1 Al at 2.30 Å, 1 Cu at 2.91 Å and 3 La (2 at 2.94 and 1 at 3.20 Å)", "S3": "2 Cu at 2.26 Å, 1 Al at 2.47 Å and 3 La (2 at 2.97 and 1 at 3.40 Å)", "S4": "1 Cu at 2.22 Å and 4 La (2 at 2.93 and 2 at 2.96 Å)", "S5": "1 Al at 2.46 Å and 4 La at 2.97 Å"}, "shortest_distances_of_other_pairs_Å": {"Cu–Al": 3.51, "La–Al": 3.79, "La–La": 3.99, "Cu–Cu": 3.99, "Al–Al": 3.99}, "lowest_mixture_of_other_formulas": [{"formula": "La9Al5S21", "space_group": "R3", "share_of_atoms": 0.556, "formation_energy_eV_per_atom": -2.112, "structure_is_from": "the Materials Project"}, {"formula": "LaCuS2", "space_group": "Pnma", "share_of_atoms": 0.318, "formation_energy_eV_per_atom": -1.706, "structure_is_from": "our own calculations"}, {"formula": "CuAlS2", "space_group": "I-42d", "share_of_atoms": 0.127, "formation_energy_eV_per_atom": -0.971, "structure_is_from": "the Materials Project"}], "energy_above_that_mixture_meV_per_atom": 41}, "notes_on_the_results": {"notes": ["Through its 8 S, La1 shares faces with 3 La and 2 Cu, edges with 3 La and 2 Al, and corners with 4 La and 3 Al. Through its 8 S, La2 shares faces with 3 La and 1 Cu, edges with 3 La and 2 Al, and corners with 4 La, 4 Cu and 3 Al. Through its 4 S, Cu shares faces with 3 La, and corners with 4 La, 2 Cu (Cu–S–Cu 124°) and 3 Al. Through its 5 S, Al shares edges with 4 La, and corners with 6 La, 3 Cu and 2 Al (Al–S–Al 117°).", "The formation energy is relative to double hcp La, fcc Cu, fcc Al and orthorhombic S₈.", "No moments survive from a start with parallel spins.", "The band gap is indirect, from Γ to the zone-boundary point k = (0, 1, 0). The least direct gap lies at Γ. Here k is in the reciprocal axes of the conventional cell."]}, "run_times": {"relaxation_and_ground_state": ["The learned potential PET-MAD, first guess at the structure, which DFT may not use (18 atoms): 13 s on 4 vCPUs (Intel Xeon).", "r²SCAN single point, 2 runs (18 atoms): 28 s (24 k-points, spin-polarised) and 29 s (120 k-points) on 4 vCPUs (AMD EPYC).", "r²SCAN relaxation (18 atoms, 24 k-points, 6 steps): 43 s on 4 vCPUs (AMD EPYC).", "r²SCAN single point with band energies (18 atoms, 24 k-points, bands at 51 k-points): 17 s on 16 vCPUs (AMD EPYC).", "r²SCAN single point with band energies (18 atoms, 24 k-points, bands at 10 k-points): 23 s on 4 vCPUs (AMD EPYC).", "Together these used 14 vCPU-minutes."]}}